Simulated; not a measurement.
{"property": "charge levels of a point defect", "host": "bulk 2H-MoS₂", "formula": "MoS2", "space_group": "P6_3/mmc", "defect": "N on a site of S", "symbol": "N_S", "method": "The defects' values and the gaps are calculated by DFT, and not measured. The main ones are the hybrid HSE06's, with r²SCAN's beside them where those were obtained. The program is the DFT code, a plane-wave PAW code, at 420 eV, with one mean-value k-point in each supercell. In every functional the cell is held at the measured lattice, and the host's sites and the distances between them are r²SCAN's. At each charge r²SCAN relaxed many starts in the small cell (sites, bonds made or broken, spins and random moves), and the best of those in the main cell. HSE06 then relaxed the best few at the charges that might be stable, with further starts where a carrier might settle on one atom. Charged cells have Kumagai and Oba's correction (Phys. Rev. B 89, 195205), by our own code, with the static permittivity. Band edges are the perfect crystal's in the same functional, a hybrid's from a coarse mesh plus r²SCAN's change to a fine one, and they aren't shifted to the measured gap. As a check of the size, r²SCAN's lowest structures were relaxed again in the large cell. There is no spin–orbit coupling, dispersion term or vibrational energy. Each run's spin is collinear and fixed. Open shells with no net spin were tried only on dangling bonds in a covalent crystal, or where some moments had turned over by themselves. Holes on separate anions were mostly tried only with parallel spins, so their net spin is undecided.", "known_error": "Against 60 measured levels of pairs, most of them in Si and none a deep one in an oxide, this method's HSE06 missed by 0.09 eV on average and by at most 0.42, so close levels or spins may be in the wrong order, and 14 of the 60 came out metastable or at or beyond a band's edge. Against 18 measured binding energies HSE06 missed by 0.21 eV on average and by at most 0.74, nearly always binding too strongly. Other functionals' values weren't checked against measurements. Levels in wide-gap oxides and nitrides are probably less sure, since they move with the share of exact exchange. The large cell moved about 95% of r²SCAN's levels and bindings by 0.09 eV or less, though it tends to move a layered host's further. Searching 61 defects again, with three times the random moves, found a lower state in HSE06 for 5 of them, by 0.2 to 0.5 eV, and at 7 of 183 stable charges.", "definitions": "Each charge has the lowest sites, shape and spin that were found for it, so a level may join states on unlike sites. Levels are thermodynamic. Stable charges, structures and unlabelled values are HSE06's. A level at or just beyond an edge is of a localised state, and may lie inside the real gap, above all where HSE06's is too narrow. Another functional's values are for the same charges, from its own valence band, and may lie outside its own gap. They're left out where no such state was obtained in it, or its lowest isn't counted. A state isn't counted if a carrier has over 30% of its weight spread on the far half of the atoms, so shallow, hydrogen-like levels are missing, and such a donor or acceptor shows as charged across the gap. Nor is one in which the host breaks down at an extreme charge, by joining its anions with more holes than the parts bring or by further atoms leaving their sites, though most that have a milder charge's shape do count, as do most pairs with v_O at +2. Such states weren't searched in full. A state's energy is its cell's less the perfect cell's, with its electrons exchanged at the valence band's top and no reservoir for its atoms. Its nearest atoms are in Å from its middle. An atom's moment is the spin in its share of the cell, which can be a neighbour's dangling bond's. A small v is a vacancy.", "notes_with_values_in_HSE06_unless_they_name_another_method": [], "band_gap_eV": {"HSE06": 1.44, "r2SCAN": 1.0}, "stable_charges_in_HSE06": [0, -1], "charge_transition_levels": [{"transition": "(0/-1)", "above_valence_band_eV": {"HSE06": 0.28, "r2SCAN": 0.12, "r2SCAN_in_the_large_cell": 0.11}, "below_conduction_band_in_HSE06_eV": 1.16}], "states": [{"method": "HSE06", "charge": 1, "stable_for_fermi_levels_eV": null, "net_spin_μB": 0, "structure": "One N lies 0.60 Å from a 3-fold site of S, with 3 Mo at 1.98 to 1.99 Å.", "energy_eV": {"HSE06": 520.969}, "of_which_Kumagai_Oba_correction_eV": 0.009}, {"method": "HSE06", "charge": 0, "stable_for_fermi_levels_eV": [0.0, 0.28], "net_spin_μB": 1, "structure": "One N lies 0.59 Å from a 3-fold site of S, with 3 Mo at 2.00 Å. Its largest moments, in μB, are 0.25 on N.", "energy_eV": {"HSE06": 520.861}, "of_which_Kumagai_Oba_correction_eV": 0, "nearest_atoms": ["N 0.00 0.00 0.00", "Mo 1.50 0.87 0.99", "Mo -1.50 0.87 0.99", "Mo 0.00 -1.73 0.99", "S 0.00 0.00 2.66", "S 1.56 -2.70 -0.57", "S 3.12 0.00 -0.57", "S 1.56 2.70 -0.57", "S -1.56 -2.70 -0.57", "S -1.56 2.70 -0.57", "S -3.12 0.00 -0.57"]}, {"method": "HSE06", "charge": -1, "stable_for_fermi_levels_eV": [0.28, 1.44], "net_spin_μB": 0, "structure": "One N lies 0.55 Å from a 3-fold site of S, with 3 Mo at 2.01 Å.", "energy_eV": {"HSE06": 521.141}, "of_which_Kumagai_Oba_correction_eV": 0.193, "nearest_atoms": ["N 0.00 0.00 0.00", "Mo 0.00 -1.72 1.03", "Mo -1.49 0.86 1.03", "Mo 1.49 0.86 1.03", "S 0.00 0.00 2.70", "S -1.55 -2.69 -0.53", "S -1.56 2.69 -0.54", "S 1.56 2.69 -0.54", "S 1.55 -2.69 -0.53", "S -3.11 0.00 -0.53", "S 3.11 0.01 -0.53"]}], "search": {"charges_tried": [-3, -2, -1, 0, 1, 2, 3], "r2SCAN_relaxations_in_the_small_cell": 259, "r2SCAN_relaxations_in_the_main_cell": 8, "HSE06_relaxations": 3}, "host_crystal": {"lattice": "measured (Physical Review B 65, 0921051, 2002), with the atoms relaxed in r²SCAN", "primitive_cell_Å": ["3.1690 0.0000 0.0000", "-1.5845 2.7444 0.0000", "0.0000 0.0000 12.3240"], "atoms_Å": ["Mo 0.0000 1.8296 3.0810", "Mo 1.5845 0.9148 9.2430", "S 0.0000 1.8296 7.6898", "S 1.5845 0.9148 4.6342", "S 1.5845 0.9148 1.5278", "S 0.0000 1.8296 10.7962"], "static_permittivity_in_r2SCAN_xx_yy_zz": [14.9, 14.9, 6.0], "supercells": {"small": {"atoms": 72, "nearest_image_Å": 11}, "main": {"atoms": 120, "nearest_image_Å": 12.7, "matrix": [[4, 0, 0], [0, -1, -1], [3, 5, 0]], "k_point": [0.23, 0.27, 0.25]}, "large": {"atoms": 240, "nearest_image_Å": 17.6}}}, "run_times": ["search of many r²SCAN relaxations, four at a time, in the small cell, 7 runs (72 atoms): 353 to 1,450 s each on 16 vCPUs (AMD EPYC).", "r²SCAN relaxation, in the main cell, 9 runs: 56 to 126 s each on 8 vCPUs (AMD EPYC).", "HSE06 band edges, in the primitive cell (6 atoms): 14 s on 32 vCPUs (AMD EPYC).", "r²SCAN band edges, in the primitive cell, 2 runs (6 atoms): 10 s each on 32 vCPUs (AMD EPYC).", "HSE06 relaxation, in the main cell, 4 runs: 6 to 10 s each on one H100.", "r²SCAN relaxation, in the large cell: 50 s on 32 vCPUs (AMD EPYC).", "r²SCAN relaxation, in the large cell, 3 runs: 5 to 8 s each on one H100."]}